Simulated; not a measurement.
{"formula": "Ba2MgB6O12", "space_group": "R-3", "property": "point defect", "of": {"defect": "O vacancy", "site": ["O", "18f", 0.0534, 0.2153, 0.4113]}, "method": {"name": "r²SCAN supercell at one k-point, searched from several starting structures in PBEsol, corrected for its size, and set against HSE06's band edges", "program": "VASP 6.6.1, with our DFT code for the band edges and the permittivity, and pydefect 0.10.1 for the correction", "known_error": "Seven anion vacancies' levels were 0.6 eV from measured ones on average; formation energies were 0.5 eV off for Schottky and Frenkel pairs, nearly all in halides, and a like calculation of neutral oxygen vacancies was 0.8 eV off."}, "notes": ["The remaining notes are on the crystal's structure and ground state.", "The gap in r²SCAN is typically 20 to 30% too narrow, by our tests."], "caution": "Some of these results are doubtful; see the notes after them.", "structure": {"cell": {"a": 7.079, "c": 16.611}, "sites": [["Ba", "6c", 0, 0, 0.2114], ["Mg", "3a", 0, 0, 0], ["B", "18f", 0.0563, 0.2245, 0.5885], ["O", "18f", 0.005, 0.7674, 0.0794], ["O", "18f", 0.0534, 0.2153, 0.4113]], "relaxed_in": "r²SCAN", "starting_structure": "a measured one from the Crystallography Open Database"}, "values": {"host_band_gap_eV": 7.19, "stable_charges": [2, 0, -1, -2], "transition_levels": [{"charges": "+2/0", "above_valence_band_eV": 3.05, "below_conduction_band_eV": 4.15}, {"charges": "0/-1", "above_valence_band_eV": 5.82, "below_conduction_band_eV": 1.38}, {"charges": "-1/-2", "above_valence_band_eV": 6.46, "below_conduction_band_eV": 0.73}], "formation_energy_with_fermi_level_at_valence_band_top_eV": {"+2": -4.5, "0": 1.6, "-1": 7.41, "-2": 13.87}, "formation_energy_with_fermi_level_in_mid_gap_eV": 1.6, "growth_for_these_energies": {"favours_the_defect": "most", "chemical_potentials_from_elements_at_0_K_eV": {"O": -4.36}, "in_equilibrium_with": ["solid BaB₂O₄ from our own calculations", "solid Mg₂B₂O₅ from the Materials Project", "solid BaB₆ from the Materials Project"]}, "opposite_growth": {"chemical_potentials_from_elements_at_0_K_eV": {"O": -1.1}, "in_equilibrium_with": ["O₂ gas at 1000 K and 1 bar"], "adds_to_formation_energy_eV": 3.26}, "unpaired_electrons": {"+2": 0, "0": 0, "-1": 1, "-2": 0}, "capture_of_a_carrier": {"charge_before": -1, "captures": "hole", "zero_phonon_line_eV": 5.81, "relaxation_energy_eV": 1.09, "mean_phonon_energy_meV": 120, "huang_rhys_factor": null, "classical_barrier_to_nonradiative_capture_eV": 5.14, "emission_peak_if_radiative_eV": 4.73, "emission_width_at_300_K_eV": 0.86}}, "ground_state": {"method": "r²SCAN", "program": "our DFT code", "energy_above_hull_meV_per_atom": 0, "magnetic_order": "none"}, "notes_on_the_results": {"notes": ["Charges from +2 to −2 were calculated, in a supercell of 84 atoms whose images lie 9.9 Å apart. There, at one mean-value k-point, away from Γ, VASP relaxed 15 defect structures with PBEsol, and then, with r²SCAN, the best at each charge that the defect held. A relaxation stops, often at its first step in the second functional, once it is predicted to gain under 4 meV more in the first or 8 meV in the second, and that gain is counted. One that runs out of steps may have up to 50 meV left. The size correction (after Kumagai and Oba) uses a static permittivity of 6.5 to 7.8 by axis. Of two sites it is on the one that is lowest at a charge of +2, by 0.48 eV in PBEsol. Its other charges were started only there, and on another site its levels may differ.", "Aligned by the mean electrostatic potential, HSE06's valence-band top lies 0.86 eV below r²SCAN's, and its conduction-band bottom 0.26 eV above r²SCAN's, whose gap is 6.08 eV with the supercell's settings. Unless it is said below, a deep level stays put while those edges move, so its depth changes by that edge's shift.", "The level (+2/0) takes more than one electron at once (negative U), and there the charge +1 lies 1.08 eV higher.", "At a charge of +2, one B atom nearby moves 1.2 Å away from the site, and then has 3 O at 1.31 to 1.49 Å, while one other B atom moves 1.2 Å away from the site. At a charge of 0, its 2 nearest B (at first 1.40 Å away) move about 0.25 Å inwards. At a charge of −1, with one unpaired electron and 49% of the atoms' spin on two B, its 2 nearest B (at first 1.40 Å away) move about 0.3 Å inwards. At a charge of −2, its 2 nearest B (at first 1.40 Å away) move by 0.2 to 0.4 Å inwards.", "At a charge of −1 the defect can capture a hole from the valence-band top, which frees 5.81 eV. The atoms then move, by 2.6 amu^½ Å in mass-weighted distance, and give 1.09 eV to phonons, so the emission peaks at 4.73 eV. Of that relaxation, 0.42 eV is the correction for the cell's size, mostly for the ions' polarisation beyond it. The motion and its forces are only those within the cell. By the forces that set off that motion, the phonons' mean energy is 120 meV, and so the Huang–Rhys factor is 9.1. That makes the band 0.85 eV wide at half its height in the cold, and 0.86 eV at 300 K. The two states' parabolas cross 5.1 eV up, which is the classical barrier to capture without light. Any error in HSE06's gap passes into these energies. Stiff modes rule the phonons' mean energy, and far softer ones the atoms' motion, so that Huang–Rhys factor can't be trusted. The hole is taken from its band's edge, though by this method it first traps itself in this crystal, by 0.90 eV, which would lower the zero-phonon line by as much. In our tests in GaN, this method's emission peaks were 0.15 to 0.9 eV too low.", "With the Fermi level at the valence-band top, the formation energy is −0.37 eV at a charge of +1. By these runs that charge is never stable.", "O₂ is taken as no richer than at 1000 K and 1 bar, and all else is at 0 K. With the Fermi level less than 2.25 eV above the valence-band top, or less than 0.26 eV below the conduction-band bottom, its energy is below zero, so it would form until it had pushed the Fermi level back.", "By this method, the last electron at a charge of −2 is bound hardly more deeply, if at all, than one that traps itself in the perfect crystal, which gains 1.02 eV with its self-interaction avoided. So it may belong or pass to the host, and that charge may not be stable. Only the nearest neighbours are listed, so longer bonds may be left out. HSE06 often makes so wide a gap too narrow, by a few tenths of an eV or, in the widest, by over 2 eV, so levels may lie further from one edge or both than is given, and one just inside the true gap may be missed. The edges' error also passes into the formation energies of charged states, and of those with a shallow or localised carrier."]}, "run_times": {"this_property": ["Our DFT code, r²SCAN single point (21 atoms, 50 k-points): 8 s on 4 vCPUs (AMD EPYC).", "Our DFT code, HSE06 single point with band energies (21 atoms, 3×3×3 k-mesh, bands at 2 k-points): 46 s on 16 vCPUs (AMD EPYC).", "Our DFT code, r²SCAN single point with band energies (21 atoms, 80 k-points, bands at 4 k-points): 15 s on 4 vCPUs (AMD EPYC).", "Our DFT code, r²SCAN DFPT Γ-point phonons, permittivity and Born charges with their ground state (21 atoms, 50 k-points, further k-points of its own for the field's response): 28 s on 16 vCPUs (AMD EPYC).", "pydefect, finite-size charge corrections, 16 runs: 2 to 3 s each on 4 vCPUs, summing to 36 s.", "Its runs, timed or not, include those on the perfect crystal, and any on an element, but not those behind its hull of competing phases."]}}